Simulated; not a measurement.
{"formula": "Nb2V3Mn", "space_group": "P6_3/mmc", "property": "altermagnetism and spin splitting", "method": {"name": "r²SCAN", "program": "dft", "known_error": "Its classing of a given order agreed with a second analysis for all 137 antiferromagnets in our tests, so it is as sure as the calculated order and structure."}, "notes": ["The remaining notes are on the crystal's structure and ground state.", "r²SCAN can give a metal moments that are too large, or that the real one lacks, and can choose the wrong order."], "caution": "The crystal's structure or ground state is in some doubt; see the notes after the results.", "values": {"is_altermagnet": false, "largest_spin_moment_within_a_sphere_μB": 1.35}, "structure": {"cell": {"a": 5.077, "c": 7.909}, "sites": [["Nb", "4f", "1/3", "2/3", 0.0591], ["V", "6h", 0.833, 0.666, 0.25], ["Mn", "2a", 0, 0, 0]], "relaxed_in": "r²SCAN", "starting_structure": "a calculated one from the Open Quantum Materials Database"}, "ground_state": {"method": "r²SCAN", "program": "dft", "energy_above_hull_meV_per_atom": 16, "magnetic_order": "antiferromagnetic"}, "notes_on_the_results": {"notes": ["In the calculated order, spins are parallel out to 3.95 Å, and opposed in 2/3 of the Mn–Mn pairs at 5.08 Å and in 2/3 at 6.44 Å. The real crystal's pattern can be another.", "It isn't an altermagnet, since a translation takes one spin's atoms to the other's, which makes the two spins' bands the same at every k-point. None of the orders that were searched is one.", "The remaining notes are on the crystal's structure and ground state.", "Another structure of this formula, one built by analogy with a form of Ta₂V₃Mn, in space group R-3m, lies 16 meV per atom below the crystal.", "In its magnetic order, a distortion strains the crystal by up to 0.2%, which is averaged out in the structure that is given."]}}